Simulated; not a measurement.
{"formula": "CeMgZn2", "space_group": "Fm-3m", "property": "magnetic ordering temperature, exchange couplings and magnons", "method": {"name": "r²SCAN linear response, with a classical Monte Carlo", "program": "The DFT code and UppASD 6.0.2"}, "notes": ["The spins are turned slightly, with all the electrons free to relax, and the energy is mapped on E = −Σ J e·e over pairs of unit vectors, so a positive J favours parallel spins.", "The response is on a k-mesh of 245 points, with 172 empty bands and a smearing of 0.1 eV.", "The Curie–Weiss temperature is much rougher than an ordering temperature, and can have the wrong sign where couplings compete.", "The remaining notes are on the crystal's structure and ground state.", "r²SCAN leaves the 4f electron of trivalent Ce at the Fermi level, which can make an insulator a metal. A partly filled 4f shell has several states in r²SCAN, and a calculation can end in one that is up to 0.1 eV per atom above the lowest.", "r²SCAN can give a metal moments that are too large, or that the real one lacks, and can choose the wrong order."], "caution": "Some of these results are doubtful; see the notes after them.", "values": {"curie_temperature_K": null}, "structure": {"cell": {"a": 6.962}, "sites": [["Ce", "4a", 0, 0, 0], ["Mg", "4b", 0.5, 0.5, 0.5], ["Zn", "8c", 0.25, 0.25, 0.25]], "relaxed_in": "r²SCAN", "starting_structure": "a measured one from the Crystallography Open Database"}, "ground_state": {"method": "r²SCAN", "program": "dft", "energy_above_hull_meV_per_atom": 0, "magnetic_order": "ferromagnetic", "kind_of_order_is_decided_in_this_method": false}, "notes_on_the_results": {"notes": ["Because of the f moments of Ce, none of the figures below is given as a value.", "In this calculation it is a metal. Its spins are Ce 0.91 μB, with what they induce around them. Spin–orbit coupling is left out, and the functional describes the f moments of Ce badly, so what follows may be far from the truth.", "The chief couplings in meV, each with the first atom's number of such neighbours: Ce–Ce +3.34 (4 at 4.92 Å), −1.78 (8 at 4.92 Å), +1.04 (2 at 6.96 Å), −0.68 (4 at 6.96 Å), −0.24 (16 at 8.53 Å), −0.01 (8 at 8.53 Å). They are chosen by strength, number and nearness, and the strongest left out is Ce–Ce +0.31 (4 at 13.92 Å), +0.07 (2 at 13.92 Å).", "All of one atom's couplings add up to: Ce −4.41 meV. The model fades them out between 7 and 14 Å, and each sum is of the faded ones, though the chief couplings are given whole. Pairs that the crystal's symmetry relates have different couplings in this order, which no Heisenberg model on a rigid lattice would give. The couplings are therefore averaged, and then add up to: Ce −4.41 meV.", "Cooled in UppASD, the model ends in a spiral with a period of about 9.3 Å, 2.9 meV per spin below this order. In that state the Ce–Ce pairs at 4.92 Å that are parallel in this order have a mean cosine of −0.14, and the Ce–Ce pairs at 8.53 Å that are parallel in this order have a mean cosine of −0.47. That is for the averaged couplings. With those that were calculated, a small turn lowers this order's energy markedly, so a canted state or another order may lie lower.", "In a classical Monte Carlo (UppASD) the cooled state orders at 3.8 K, against 5.7 K in mean field. That state isn't the collinear order that was calculated. Couplings from small turns may not hold so far from the calculated order, so they suggest only that turning some spins would lower it. Moments this small change their size as they turn, which the model leaves out, so the temperatures may be wrong by a factor of two or more. The Curie–Weiss temperature is −17 K.", "The remaining notes are on the crystal's structure and ground state.", "The magnetic order is undecided, since an order that lay near or below parallel spins in rougher runs has no final run on this structure."]}, "run_times": {"this_property": ["r²SCAN single point (16 atoms, 75 k-points, spin-polarised, light settings): 42 s on 4 vCPUs (AMD EPYC).", "r²SCAN single point with exchange couplings (16 atoms, 245 k-points, spin-polarised): 11 min on 16 vCPUs (AMD EPYC).", "UppASD, classical Heisenberg Monte Carlo temperature scan with the model's ground state (4 spins and 280 couplings per cell, supercells of some thousands of spins): 32 s on 16 vCPUs (Intel Xeon).", "Together these used 3.2 vCPU-hours."]}}